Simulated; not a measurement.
{"formula": "SrGa2Se2S2", "space_group": "Cccm", "property": "Seebeck coefficient against doping and temperature", "of": {"carriers": "holes"}, "method": {"name": "Boltzmann equation at a constant relaxation time, on HSE06's bands with spin–orbit coupling, as our own script fitted them to its levels and r²SCAN's", "program": "The DFT code and BoltzTraP2 26.3.1", "known_error": "In our only tests with gaps over 1 eV in r²SCAN, on three oxides and TiCoSb, whose gaps reach 2.2 eV, it fell short of all 14 measured coefficients, typically by a third. Our checks add no k-points between the lines that a note describes, so a value can occasionally be off by several times what they show, above all where many bands cross near an edge, as in a supercell."}, "notes": ["Each mass is that of one parabolic band with as many holes and the same conductivity or Seebeck coefficient.", "The values without an axis are for grains of all orientations side by side.", "While one sign of carrier conducts, the coefficient depends on how the relaxation time changes with energy, and not on its length. The second set of values has scattering in proportion to the density of states, which in doped crystals missed measurements by more, nearly always falling short, and sometimes had the wrong sign.", "The highest power factor is sought among the dopings of 10¹⁷ to 10²¹ per cm³ that give the coefficient the carriers' own sign, and leave the Fermi level within 0.5 eV of the gap.", "Doping only moves the Fermi level in the static crystal's bands, which is crude at 10²¹ per cm³. Phonon drag and polarons are left out, and whether the crystal can be so doped or so heated isn't calculated.", "The remaining notes are on the crystal's structure and ground state.", "The gap in r²SCAN+rVV10 is typically 20 to 30% too narrow, by our tests."], "values": {"net_doping_per_cm3": [1e+18, 1e+19, 1e+20, 1e+21], "seebeck_coefficient_microvolt_per_K": {"300 K": [561, 364, 175, 45], "600 K": [645, 447, 253, 90], "900 K": [697, 499, 303, 128]}, "seebeck_coefficient_with_scattering_by_density_of_states_microvolt_per_K": {"300 K": [518, 322, 140, 9], "600 K": [600, 402, 209, 41], "900 K": [646, 447, 251, 70]}, "seebeck_coefficient_by_axis_microvolt_per_K": {"a": {"300 K": [566, 369, 182, 55], "600 K": [658, 460, 266, 106], "900 K": [716, 518, 322, 148]}, "b": {"300 K": [537, 340, 158, 147], "600 K": [708, 512, 329, 186], "900 K": [796, 598, 404, 210]}, "c": {"300 K": [560, 363, 174, 30], "600 K": [635, 437, 241, 65], "900 K": [677, 479, 282, 97]}}, "conductivity_over_relaxation_time_1e18_per_ohm_m_s": {"300 K": [0.033, 0.32, 3.1, 23], "600 K": [0.028, 0.28, 2.7, 22], "900 K": [0.024, 0.24, 2.4, 20]}, "conductivity_over_relaxation_time_by_axis_1e18_per_ohm_m_s": {"a": {"300 K": [0.025, 0.25, 2.4, 21], "600 K": [0.023, 0.23, 2.3, 21], "900 K": [0.021, 0.21, 2.1, 19]}, "b": {"300 K": [0.0045, 0.044, 0.38, 4.8], "600 K": [0.0042, 0.042, 0.42, 6.6], "900 K": [0.0055, 0.055, 0.56, 7.4]}, "c": {"300 K": [0.068, 0.68, 6.5, 44], "600 K": [0.057, 0.57, 5.5, 39], "900 K": [0.046, 0.46, 4.5, 33]}}, "fermi_level_below_the_valence_band_top_eV": {"300 K": [-0.11, -0.05, 0.03, 0.19], "600 K": [-0.27, -0.15, -0.02, 0.17], "900 K": [-0.45, -0.27, -0.09, 0.15]}, "conductivity_mass_in_electron_masses": {"300 K": [0.87, 0.87, 0.91, 1.2], "600 K": [1.0, 1.0, 1.0, 1.3], "900 K": [1.2, 1.2, 1.2, 1.4]}, "seebeck_mass_in_electron_masses": {"300 K": [1.7, 1.7, 1.7, 1.5], "600 K": [1.6, 1.6, 1.6, 1.6], "900 K": [1.6, 1.6, 1.6, 1.6]}, "highest_power_factor_over_relaxation_time_1e10_W_per_m_K2_s": {"300 K": 9.7, "600 K": 22, "900 K": 34}, "doping_at_that_power_factor_per_cm3": {"300 K": 1e+20, "600 K": 3e+20, "900 K": 6e+20}, "seebeck_coefficient_at_that_power_factor_microvolt_per_K": {"300 K": 156, "600 K": 157, "900 K": 161}, "gap_of_these_bands_eV": 3.21}, "structure": {"cell": {"a": 6.145, "b": 10.638, "c": 10.711}, "sites": [["Sr", "4a", 0, 0, 0.25], ["Ga", "8l", 0.0061, 0.2637, 0], ["Se", "8k", 0.25, 0.25, 0.3296], ["S", "8l", 0.2292, 0.0873, 0]], "relaxed_in": "r²SCAN+rVV10", "starting_structure": "a calculated one, made by putting other elements into a structure from the Materials Project or the Crystallography Open Database and relaxing it with the learned potential PET-OMat"}, "ground_state": {"method": "r²SCAN+rVV10", "program": "dft", "energy_above_hull_meV_per_atom": 15, "magnetic_order": "none"}, "notes_on_the_results": {"notes": ["The bands are r²SCAN's, corrected by a fit to HSE06's own levels at 37 k-points. Near the edges the fit misses a point that is left out of it by about 6 meV, on average.", "The bands have a gap of 3.21 eV, against a gap of 2.58 eV in r²SCAN with spin–orbit coupling.", "Within 0.3 eV of their top, the valence bands have maxima at a point near k = (0, 0.39, 0) (2 valleys), at Γ (one valley, 0.19 eV lower) and at Γ (one valley, 0.26 eV lower). Here k is in the reciprocal axes of the conventional cell. Valleys with a barrier of under 15 meV between them count as one. Where two bands cross, the interpolation can make the crossing look like a valley.", "The sums count the calculated bands' states within 1.2 eV of the band edges, with BoltzTraP2's limit on the Fermi function's argument (fd._FD_XMAX) set to 60. For the second set, our script finds the mean squared velocity at each energy in bins of 0.005 meV, on up to eight randomly shifted k-meshes.", "BoltzTraP2 interpolated the bands from 482 k-points that symmetry leaves distinct, and misses further points near the edges by about 1 meV. The crystal's lattice planes lie up to 10.7 Å apart, so each k-point near a band edge was put on a line of 12 across the zone, at right angles to those planes. As a check, the sums were repeated with lines of half as many, and with a Fourier series that is smoother from one line to the next, each time with other random shifts. That changes the given tables of Seebeck coefficients and conductivities by 1% or less, with a coefficient's size taken as at least 86 μV/K and at most 500."]}, "run_times": {"this_property": ["r²SCAN single point, 2 runs (14 atoms): 15 s (32 k-points) and 18 s (108 k-points) on 4 vCPUs (AMD EPYC).", "r²SCAN single point with band energies (14 atoms, 32 k-points, bands at 55 k-points): 15 s on 16 vCPUs (AMD EPYC).", "r²SCAN single point with band energies (14 atoms, 32 k-points, bands at 11 k-points): 13 s on 4 vCPUs (AMD EPYC).", "r²SCAN+SOC single point with band energies, 5 runs (14 atoms, 32 k-points): from 17 s (bands at 7 k-points) to 97 s (bands at 93 k-points) on 16 vCPUs, summing to 3.5 min.", "Gaussian-process model of a hybrid's correction to the bands, 3 runs: 2 s each on 4 vCPUs (AMD EPYC), summing to 6 s.", "HSE06+SOC single point with band energies, 3 runs (14 atoms, 16 k-points, light settings): from 52 s (bands at 12 k-points) to 1.9 min (bands at 9 k-points) on 32 vCPUs, summing to 4.4 min.", "r²SCAN+SOC single point with band energies, 3 runs (14 atoms, 32 k-points, bands at 97 k-points): 1.8 to 3.6 min each on 16 vCPUs (Intel Xeon), summing to 7.5 min.", "BoltzTraP2, band interpolation and Boltzmann transport, 3 runs (14 atoms, 12 bands): from 23 s (482 irreducible k-points) to 25 s (393 irreducible k-points) on 4 vCPUs (Intel Xeon), summing to 71 s.", "BoltzTraP2, band interpolation and search for valleys (14 atoms, 12 bands, 197 irreducible k-points): 4 s on 4 vCPUs (Intel Xeon).", "Together these used 5.5 vCPU-hours."]}}